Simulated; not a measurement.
{"formula": "Rb2Hg3Te2", "space_group": "C2/m", "property": "band gap", "method": {"name": "HSE06, without phonons or spin–orbit coupling, but for the values that name the coupling", "program": "dft", "known_error": "In our tests on 27 semiconductors to which it gave under 1 eV, HSE06 missed the measured gap by 0.2 eV on average."}, "notes": ["The change that spin–orbit coupling makes to the gap is from HSE06 made self-consistent with it.", "In our tests on 16 gaps under 4 eV, HSE06 with the coupling was 0.2 eV narrower than measured on average, and it can be 1 eV narrower in an ionic crystal.", "Coordinates of k are in the reciprocal axes of the conventional cell.", "The remaining notes are on the crystal's structure and ground state.", "The ground state's two gaps alone don't show whether spin–orbit coupling has inverted the bands."], "caution": "Some of these results are doubtful; see the notes after them.", "values": {"band_gap_eV": 0.65, "gap_type": "direct", "valence_top_at": "zone-boundary point k = (1, 0, 0)", "conduction_bottom_at": "zone-boundary point k = (1, 0, 0)", "least_direct_gap_eV": 0.65, "band_gap_with_spin_orbit_eV": 0.45, "least_direct_gap_with_spin_orbit_eV": 0.45}, "structure": {"cell": {"a": 12.041, "b": 5.208, "c": 7.568, "beta": 99.75}, "sites": [["Rb", "4i", 0.3706, 0, 0.2189], ["Hg", "2a", 0, 0, 0], ["Hg", "4i", 0.104, 0, 0.4482], ["Te", "4i", 0.325, 0, 0.7147]], "relaxed_in": "r²SCAN+rVV10", "starting_structure": "a calculated one from the Alexandria database"}, "ground_state": {"method": "r²SCAN+rVV10", "program": "dft", "energy_above_hull_meV_per_atom": 50, "band_gap_eV": 0.45, "band_gap_with_spin_orbit_eV": 0.28, "magnetic_order": "none"}, "notes_on_the_results": {"notes": ["In so narrow a gap the coupling may have inverted the bands, which this calculation doesn't check."]}, "run_times": {"this_property": ["HSE06 single point with band energies, 3 runs (7 atoms): from 20 s (36 k-points, bands at 3 k-points) to 65 s (75 k-points, bands at 5 k-points) on 16 vCPUs (Intel Xeon), summing to 1.8 min.", "HSE06+SOC single point with band energies, 2 runs (7 atoms, 45 k-points): 2.9 min (bands at 1 k-point) and 4.1 min (bands at 5 k-points) on 16 vCPUs (Intel Xeon).", "Together these used 2.4 vCPU-hours."]}}